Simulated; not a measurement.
{"formula": "TaNb3C4", "space_group": "Cmmm", "property": "orbital make-up of the electronic states", "method": {"name": "r²SCAN, with Löwdin's projections of the states", "program": "our DFT code", "known_error": "In our tests on 61 crystals, our DFT code and VASP agreed within 0.05 eV on a centre and 1 point on a share nine times in ten, but another choice of orbitals often changes a share by 10 to 60% of itself, and typically moves a centre by 0.1 eV, or by 0.3 for an early metal's d and 0.7 for a metal's p."}, "notes": ["Our DFT code projects the states on free atoms' orbitals, made orthogonal by Löwdin's method, and our own script averages over energy, so counts and shares are approximate.", "A shell's centre is the mean energy of the middle 80% of its filled states, over all its element's atoms, and its marks are the means around their 10% and 90% points. Its count includes its share of the bonds, so a formally empty shell has one too.", "Energies are from the Fermi level, and states are counted down to −17 eV. A shell may have gaps between its marks, so its centre is a mean and needn't be a level. Weight in a distant band can pull a mark far out, and the centre too.", "Densities of states are of both spins, and are converged to about 5%, except beside narrow peaks and in dips. Those at the Fermi level are averaged over about 0.1 eV, so beside a steep edge they take in its tail.", "The rest of the states lies in shells that aren't named, such as most elements' outer s, or in no orbital, as between the atoms. Most metals' empty p shells aren't projected on, so their neighbours' counts and shares take in part of that weight.", "These states are calculated without spin–orbit coupling, which would split Ta 5d."], "values": {"filled_shells": {"Ta 5d": {"electrons_per_atom": 3.6, "centre_eV": null, "lower_mark_eV": null, "upper_mark_eV": -1.4}, "Nb 4d": {"electrons_per_atom": 3.9, "centre_eV": null, "lower_mark_eV": null, "upper_mark_eV": -0.9}, "C 2p": {"electrons_per_atom": 3.3, "centre_eV": -4.65, "lower_mark_eV": -6.6, "upper_mark_eV": -1.9}}, "states_at_the_fermi_level_per_eV_per_atom": 0.33, "mean_states_per_eV_per_atom_in_ranges_from_the_fermi_level": {"−1.5 to 0 eV": 0.28, "−0.3 to 0 eV": 0.32, "0 to 0.3 eV": 0.35, "0 to 1.5 eV": 0.45}, "shares_at_the_fermi_level_percent": {"Nb 4d": 60, "C 2p": 22, "Ta 5d": 13, "the rest": 4}, "states_at_the_fermi_level_per_eV_per_atom_of_its_element": {"Ta 5d": 0.35, "Nb 4d": 0.53, "C 2p": 0.15}}, "structure": {"cell": {"a": 6.331, "b": 8.954, "c": 3.167}, "sites": [["Ta", "2a", 0, 0, 0], ["Nb", "2b", 0.5, 0, 0], ["Nb", "4f", 0.25, 0.25, 0.5], ["C", "4h", 0.2469, 0, 0.5], ["C", "4i", 0, 0.2484, 0]], "relaxed_in": "r²SCAN", "starting_structure": "a calculated one from the Alexandria database"}, "ground_state": {"method": "r²SCAN", "program": "our DFT code", "energy_above_hull_meV_per_atom": 12, "magnetic_order": "none"}, "notes_on_the_results": {"notes": ["Part of Ta 5d lies far down, among the s bands, which pull its lower mark down to −11.1 eV, and can pull its centre too, which comes out at −5.12 eV, so neither is given as a value.", "Part of Nb 4d lies far down, among the s bands, which pull its lower mark down to −10.4 eV, and can pull its centre too, which comes out at −4.70 eV, so neither is given as a value.", "Within 1.5 eV of the Fermi level the density of states, per eV and atom and averaged over about 0.1 eV, is highest (0.56) at +1.20 eV. Within 1.5 eV of the Fermi level it is lowest (0.21) at the lower end of that range."]}, "run_times": {"this_property": ["Our DFT code, r²SCAN single point with density of states (8 atoms, 539 k-points, 3,549-point k-mesh for the density of states): 14 s on 16 vCPUs (AMD EPYC)."]}}